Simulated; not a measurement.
{"formula": "TiFe", "space_group": "Pm-3m", "property": "a structure, formation energy and energy above competing phases from up to four learned potentials", "method": {"name": "a look by learned potentials, starting from the crystal as relaxed in r²SCAN", "program": "UPET 0.3.1; MACE 0.3.16; ASE 3.30", "run_in": "the learned potential PET-OMATPES", "as_run": ["Learned potentials relaxed the crystal again, with its symmetry kept, so the structure and all values here come from their relaxations and not from DFT's. They give no moments and no gap. This is PET-OMATPES's structure."], "in_general": "Up to four learned potentials, and not DFT, relax the crystal, its elements and its likeliest competing phases: PET-MAD 1.6 and PET-OMATPES, which learned r²SCAN, and PET-OMat and MACE-MPA-0, which learned PBE. The first that suits it gives the values. None has dispersion or tells magnetic orders apart. For nine in ten dense, nonmagnetic crystals, volume was within 1% of r²SCAN's, and energy above competing phases within 25 meV per atom. ASE relaxes each structure, and our own scripts compare their energies. A gas is taken as a solid, with a fixed correction to r²SCAN's gas in the potentials that learned that functional.", "caveats": ["In our tests against r²SCAN, PET-OMATPES's formation energies were typically 0.1 eV too high for each Fe (with a scatter of 0.15)."]}, "notes": ["potential | learned from | space group | volume (Å³ per atom) | formation energy (eV per atom) | height above the lowest mixture (meV per atom)", "In our tests against r²SCAN, PET-OMATPES's formation energies were typically 0.1 eV too high for each Fe (with a scatter of 0.15).", "Fixed settings of the potentials' relaxations of a crystal and its competing phases, unless a run says otherwise: BFGS moves the atoms and the cell together, in steps of up to 0.15 Å, until the forces are under 0.003 eV/Å or ten energies in a row lie within 0.04 meV per atom. It stops after 300 steps, or fewer in a cell of over 20 atoms, and has then settled only if its energy moved by under 2 meV per atom in the last fifth of those steps."], "caution": "Some of these results are doubtful; see the notes after them.", "values": {"volume_in_a_learned_potential_at_its_own_relaxed_structure_in_Å³_per_atom": 12.7, "formation_energy_in_a_learned_potential_at_its_own_relaxed_structures_in_eV_per_atom": -0.244, "energy_above_competing_phases_in_a_learned_potential_at_its_own_relaxed_structures_in_meV_per_atom": -43}, "structure": {"cell": {"a": 2.938}, "sites": [["Ti", "1a", 0, 0, 0], ["Fe", "1b", 0.5, 0.5, 0.5]], "relaxed_in": "r²SCAN", "starting_structure": "a measured one from the Crystallography Open Database"}, "notes_on_the_results": {"notes": ["Learned potentials relaxed the crystal again, with its symmetry kept, so the structure and all values here come from their relaxations and not from DFT's. They give no moments and no gap. This is PET-OMATPES's structure.", "Relaxed TiFe: space group Pm-3m, 2 atoms in the primitive cell, 12.70 Å³ per atom, 6.78 g/cm³", "{\"group\": \"Pm-3m\", \"cell\": {\"a\": 2.939}, \"sites\": [[\"Ti\", \"1a\", 0, 0, 0], [\"Fe\", \"1b\", 0.5, 0.5, 0.5]]}", "Neighbours: Ti has 8 Fe at 2.55 Å and 6 Ti at 2.94 Å. Fe has 8 Ti at 2.55 Å and 6 Fe at 2.94 Å.", "PET-OMATPES | r²SCAN | Pm-3m | 12.70 | −0.244 | −43", "PET-OMat | PBE | Pm-3m | 12.88 | −0.425 | −91", "MACE-MPA-0 | PBE | Pm-3m | 12.90 | −0.407 | −80", "Each potential's energies are on its own scale. It relaxed the elements too, and the listed phases that were likeliest to compete: 8 compounds of other formulas. In PET-OMATPES the energy above these competing phases is −43 meV per atom, which is the height above the mixture.", "PET-MAD is left out, since it learned from calculations without spin. Given the above, the following numbers count as no result, and can be far off. PET-MAD gave a volume of 12.71 Å³ per atom, a formation energy of −0.776 eV per atom and a height of −128 meV per atom above the lowest mixture.", "In PET-OMATPES, the lowest mixture is 62% Ti₃Fe₂ (from Alexandria, space group P4/mmm) and 38% TiFe₂ (structure by analogy, space group Fd-3m), by atoms. In PET-OMat, MACE-MPA-0 and PET-MAD, it is 58% Ti₃Fe₄ (structure by analogy, space group R-3) and 42% Ti₃Fe₂ (from Alexandria, space group P4/mmm), by atoms.", "Relaxing the crystal took 2 steps in PET-OMATPES (from PET-OMat's result), 2 steps in PET-OMat and 2 steps in MACE-MPA-0."]}, "run_times": {"this_calculation": ["The learned potentials MACE-MPA-0, PET-MAD, PET-OMat and PET-OMATPES, relaxation in each, 13 runs: from 19 s (6 atoms) to 41 s (2 atoms) on 4 vCPUs (AMD EPYC), summing to 5.4 min."]}}